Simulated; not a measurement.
{"formula": "Rb2Pt(SeO3)2", "space_group": "C2/m", "property": "relaxed structure and formation energy", "method": {"name": "r²SCAN+rVV10", "program": "dft", "known_error": "On layered crystals in our tests, it missed measured formation enthalpies by 0.08 eV per atom and volumes by 1.9% on average. Its competing phases and elements may have used any of our builds. Put on one zero, their energies agreed within 0.13 meV per atom in nine of ten, but about one magnetic run in fifty ended in another state."}, "notes": ["The values with spin–orbit coupling rest on a further run, with no atom moved. All the others leave it out.", "The hull is built from a list of measured and predicted phases of these elements, in the same method. Most of those were relaxed by a learned potential and then loosely by DFT, which in a few left the potential's cell as it was.", "In our tests the cohesive energies of 22 transition metals missed by 0.4 eV per atom on average, and a compound carries its elements' errors in proportion.", "A label such as O1 counts that element's sites, in the structure's order.", "The formation energy is relative to bcc Rb, fcc Pt, trigonal Se and O₂ molecules.", "Our list of phases has no other structure of this formula, so none was compared.", "In our tests on compounds of Rh, Ir, Pd, Pt or Au with oxygen or a halogen, the gap in r²SCAN+rVV10 was typically 30 to 50% narrower than HSE06's, which may itself be too wide."], "caution": "Some of these results are doubtful; see the notes after them.", "structure": {"cell": {"a": 12.625, "b": 5.3, "c": 7.425, "beta": 126.05}, "sites": [["Rb", "4i", 0.1897, 0, 0.7651], ["Pt", "2a", 0, 0, 0], ["Se", "4i", 0.428, 0, 0.6576], ["O", "4i", 0.4096, 0, 0.2009], ["O", "8j", 0.113, 0.2465, 0.2477]], "relaxed_in": "r²SCAN+rVV10", "before_relaxation": {"source": "a calculated one from the Alexandria database", "space_group": "C2/m", "cell": {"a": 13.235, "b": 5.403, "c": 7.709, "beta": 120.4}, "sites": [["Rb", "4i", 0.2125, 0, 0.7564], ["Pt", "2a", 0, 0, 0], ["Se", "4i", 0.4724, 0, 0.6983], ["O", "4i", 0.38, 0, 0.166], ["O", "8j", 0.0821, 0.2461, 0.2295]]}}, "values": {"formation_energy_eV_per_atom": -1.152, "energy_above_hull_meV_per_atom": 101, "cohesive_energy_eV_per_atom": 3.9, "band_gap_eV": 2.35, "gap_is_direct": false, "least_direct_gap_eV": 2.38, "density_g_per_cm3": 5.13, "volume_Å3_per_atom": 18.26, "magnetic_order": "none", "formation_energy_with_spin_orbit_eV_per_atom": -1.148, "band_gap_with_spin_orbit_eV": 2.25, "least_direct_gap_with_spin_orbit_eV": 2.27, "dimensions_of_bonding": 3, "is_polar": false, "nearest_neighbours_Å": {"Se–O": 1.66, "Pt–O": 2.01, "Rb–O": 2.76}, "neighbours": {"Rb": "5 O (1 at 2.76, 2 at 2.88 and 2 at 3.00 Å) [2 more O at 3.61 Å]", "Pt": "4 O at 2.01 Å [PtO₄ square, angles 81 to 99°]", "Se": "3 O (1 at 1.66 and 2 at 1.73 Å) [SeO₃ trigonal pyramid]", "O1": "1 Se at 1.66 Å and 3 Rb (1 at 2.76 and 2 at 3.00 Å)", "O2": "1 Se at 1.73 Å, 1 Pt at 2.01 Å (Se–O–Pt 131°) and 1 Rb at 2.88 Å"}, "shortest_distances_of_other_pairs_Å": {"Rb–Pt": 3.7, "Rb–Rb": 3.91}, "lowest_mixture_of_other_formulas": [{"formula": "Rb2SeO4", "space_group": "Pnma", "share_of_atoms": 0.636, "formation_energy_eV_per_atom": -1.598, "structure_is_from": "the Materials Project"}, {"formula": "Pt(SeO3)2", "space_group": "Pa-3", "share_of_atoms": 0.227, "formation_energy_eV_per_atom": -0.757, "structure_is_by_analogy": true}, {"formula": "Pt5Se4", "space_group": "P2_1/c", "share_of_atoms": 0.091, "formation_energy_eV_per_atom": -0.362, "structure_is_from": "the Materials Project"}, {"formula": "PtO2", "space_group": "Pnnm", "share_of_atoms": 0.045, "formation_energy_eV_per_atom": -0.671, "structure_is_from": "the Materials Project"}], "energy_above_that_mixture_meV_per_atom": 101}, "notes_on_the_results": {"notes": ["DFT reaches this structure both by itself and after a learned potential has taken the relaxation's first steps. No distortion of lower symmetry was looked for, except any that an order of spins or orbitals brings, so the crystal may be unstable against one.", "The crystal's relaxation moved far from the starting structure.", "Through its 4 O, Pt shares corners with 4 Se. Through its 3 O, Se shares corners with 2 Pt. That count leaves out Rb.", "The strongest bonds, judged by their lengths, form a three-dimensional network only if contacts that aren't among the listed neighbours are counted too, of which the shortest is Rb–O at 3.61 Å.", "No moments survive from a start with parallel spins.", "The band gap is indirect, from the zone-boundary point k = (0.5, 0.5, −0.5) to a point near k = (0.96, 0.37, −0.5). The least direct gap lies at a point near k = (0.96, 0.42, −0.5). Here k is in the reciprocal axes of the conventional cell."]}, "run_times": {"relaxation_and_ground_state": ["The learned potential PET-MAD, first guess at the structure, which DFT may not use (11 atoms): 10 s on 4 vCPUs (Intel Xeon).", "r²SCAN+rVV10 single point, 3 runs (11 atoms): from 9 s (36 k-points) to 17 s (45 k-points, spin-polarised) on 4 vCPUs (Intel Xeon), summing to 42 s.", "r²SCAN+rVV10 single point (11 atoms, 192 k-points): 10 s on 16 vCPUs (Intel Xeon).", "r²SCAN+rVV10 relaxation, 4 runs (11 atoms): from 4 s (45 k-points, 2 steps) to 29 s (45 k-points, 15 steps) on 16 vCPUs (Intel Xeon), summing to 55 s.", "r²SCAN+rVV10 relaxation (11 atoms, 36 k-points, 2 steps): 11 s on 4 vCPUs (Intel Xeon).", "r²SCAN+rVV10 single point with band energies (11 atoms, 45 k-points, bands at 78 k-points): 6 s on 16 vCPUs (Intel Xeon).", "r²SCAN+rVV10 single point with band energies, 2 runs (11 atoms, 45 k-points): 12 s (bands at 30 k-points) and 14 s (bands at 37 k-points) on 4 vCPUs (Intel Xeon).", "r²SCAN+rVV10+SOC single point with band energies (11 atoms, 36 k-points, bands at 12 k-points): 9 s on 16 vCPUs (Intel Xeon).", "Together these used 27 vCPU-minutes."]}}